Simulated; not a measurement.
{"formula": "SrRh2", "space_group": "Fd-3m", "property": "Raman spectrum", "method": {"name": "harmonic modes at Γ, from force constants by displacements in r²SCAN", "program": "The DFT code, with our own scripts for the modes and their symmetries", "known_error": "In our tests on 8 metals, half of 23 measured Raman lines were met within 2.1%, but three were 13 to 15% off."}, "notes": ["The lines' areas aren't calculated.", "Scattering by magnons is left out.", "The k-points can move a metal's low modes far: in our tests a denser mesh raised one by half in one metal, and made a large imaginary one real in another."], "caution": "Some of these results are doubtful; see the notes after them.", "values": {"lines_allowed_by_symmetry": 1, "strongest_line_cm-1": 153, "strongest_line_percent_of_area": null, "strongest_line_efficiency_1e-9_per_cm_per_sr": null, "total_efficiency_1e-9_per_cm_per_sr": null, "lines": [{"frequency_cm-1": 153, "symmetry": "T2g", "kinetic_energy_and_motion": "Sr 100%"}], "optical_modes_by_where_symmetry_allows_them": {"Raman": "T2g", "infrared": "2T1u", "neither Raman nor infrared": "A2u + Eu + T2u"}}, "structure": {"origin_choice": 2, "cell": {"a": 7.694}, "sites": [["Sr", "8a", 0.125, 0.125, 0.125], ["Rh", "16d", 0.5, 0.5, 0.5]], "relaxed_in": "r²SCAN", "starting_structure": "a measured one from the Crystallography Open Database"}, "ground_state": {"method": "r²SCAN", "program": "dft", "energy_above_hull_meV_per_atom": 0, "magnetic_order": "ferromagnetic"}, "notes_on_the_results": {"notes": ["In r²SCAN the crystal has no gap, so any laser would be in resonance.", "A separate calculation of its harmonic spectrum, by frozen waves, found no imaginary mode at its own wavevectors.", "The remaining notes are on the crystal's structure and ground state.", "DFT often gives a metal weak moments that the real one lacks, so this one's may not be real."]}, "run_times": {"this_property": ["r²SCAN finite-difference Γ-point phonons with their ground state (6 atoms, 9×9×9 k-mesh, spin-polarised): 52 s on 16 vCPUs (AMD EPYC)."]}}